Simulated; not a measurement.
{"formula": "CdZnTeSe", "space_group": "P3m1", "property": "refractive index and optical absorption", "method": {"name": "r²SCAN with spin–orbit coupling, by independent particles, with the shift that would give HSE06's gap without the coupling, and without excitons, local fields or phonons", "program": "dft"}, "notes": ["Optical spectrum by independent particles, in the DFT code with r²SCAN and spin–orbit coupling, on the structure that r²SCAN+rVV10 relaxed, without excitons, local fields or phonons. Each transition is smeared by 0.1 eV, which limits how well an onset is placed.", "The remaining notes are on the crystal's structure and ground state.", "The ground state's two gaps alone don't show whether spin–orbit coupling has inverted the bands.", "With spin–orbit coupling a gap in r²SCAN+rVV10 is usually too narrow, unless the bands are inverted, so it needn't be nearer the real one than the gap without."], "caution": "Some of these results are doubtful; see the notes after them.", "values": {"refractive_index_at_589_nm": null, "onset_of_direct_absorption_at_1_per_μm_eV": null}, "structure": {"cell": {"a": 4.268, "c": 7.159}, "sites": [["Cd", "1a", 0, 0, 0], ["Zn", "1b", "1/3", "2/3", 0.4616], ["Te", "1b", "1/3", "2/3", 0.8285], ["Se", "1a", 0, 0, 0.3667]], "relaxed_in": "r²SCAN+rVV10", "starting_structure": "a calculated one from the Alexandria database"}, "ground_state": {"method": "r²SCAN+rVV10", "program": "dft", "energy_above_hull_meV_per_atom": 107, "magnetic_order": "none"}, "notes_on_the_results": {"notes": ["Since the unshifted direct gap with the coupling is so narrow, none of the figures in these notes is given as a value.", "Every transition is moved up by 0.41 eV, which without the coupling would make the least direct gap 0.78 eV, as in HSE06. The coupling narrows r²SCAN's least direct gap by 0.26 eV, to 0.11 eV, which the shift makes 0.52 eV. It narrows r²SCAN's band gap by 0.26 eV, and the same change turns the 0.78 eV in HSE06 into 0.52 eV.", "Averaged over polarisations, absorption reaches 1 per μm (10⁴ cm⁻¹) at 0.52 eV, which is at the band gap of 0.52 eV, and 10 per μm at 3.16 eV. At 589 nm (2.10 eV) it is 3.0 per μm.", "Some polarisation reaches 1 per μm at 0.52 eV, and at 1.03 eV all of them do, a spread of 0.51 eV. By axis, it is first reached at 0.52 eV across c and 1.03 eV along c. In between, the strongest absorption falls back to 1.5 per μm, at 0.88 eV.", "Up to 8 eV, the mean ε₂, smoothed by 0.1 eV, has a peak of 12 at 5.3 eV.", "With the ions held, the mean permittivity is 7.48 in the static limit, for a long-wave index of 2.73 and a birefringence of 0.010. At 589 nm the mean refractive index is 2.77 (2.71 across c and 2.90 along c), with a birefringence of 0.193. That photon's energy lies above the direct gap, so the index there is the real part of a complex one, and can change fast with the wavelength. The mean index rises by 0.1368 from 656 to 486 nm, for an Abbe number of 13.0, which doesn't count, since the crystal absorbs at or near those wavelengths.", "Sunlight (AM1.5G) offers 66.1 mA/cm² above the band gap of 0.52 eV, of which a film 500 nm thick on a mirror, with no reflection at its front, absorbs 55.7. With only the radiative loss of a perfect absorber with that gap, the film's efficiency would be 13.2%.", "Without the coupling, by the same functional and shift, absorption would reach 1 per μm at 0.89 eV, which is 0.11 eV above its band gap of 0.78 eV; the spread between polarisations would be 0.80 eV; at 589 nm the absorption would be 3.1 per μm and the index 2.79; the film's efficiency would be 20.6%.", "The shift exceeds the unshifted direct gap with the coupling, so the strength of the absorption near the edge is uncertain. The coupling could be strong enough here to have inverted the bands, which this crystal's symmetry wouldn't show. If it has, this isn't an ordinary insulator's spectrum. With the coupling the unshifted direct gap is under 0.15 eV. In this sum one k-point at so narrow a gap stands for its whole cell of the mesh, or is missed, so the absorption near the edge and the permittivity can be out several times over.", "The remaining notes are on the crystal's structure and ground state.", "In r²SCAN+rVV10, a gap as narrow as this crystal's is often half the real one, or less."], "on_the_method": {"known_error": "Our tests don't cover a spectrum that fails its checks."}}, "run_times": {"this_property": ["r²SCAN single point, 2 runs (4 atoms): 5 s (108 k-points) and 10 s (450 k-points) on 4 vCPUs (AMD EPYC).", "r²SCAN single point with band energies, 2 runs (4 atoms, 243 k-points): 8 s (bands at 4 k-points) and 14 s (bands at 173 k-points) on 4 vCPUs (AMD EPYC).", "HSE06 single point (4 atoms, 196 k-points): 15 s on 16 vCPUs (AMD EPYC).", "r²SCAN+SOC single point with band energies (4 atoms, 196 k-points, with a search for the band edges over many further k-points): 8 s on 16 vCPUs (AMD EPYC).", "r²SCAN+SOC ground state and band symmetries (4 atoms, 144 k-points): 15 s on 16 vCPUs (AMD EPYC).", "r²SCAN+SOC single point with independent-particle optics (4 atoms, 320 k-points, 20,480-point k-mesh for the optics, 106 bands): 5.8 min on 16 vCPUs (AMD EPYC).", "r²SCAN single point with independent-particle optics (4 atoms, 320 k-points, 20,480-point k-mesh for the optics, 53 bands): 57 s on 16 vCPUs (AMD EPYC).", "r²SCAN single point with independent-particle optics (4 atoms, 320 k-points, 53 bands, k·p interpolation between the k-points): 31 s on 4 vCPUs (AMD EPYC).", "Together these used 2.1 vCPU-hours."]}}